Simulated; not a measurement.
{"material": "AlN with Ti on 4.17% of the cation sites and C on 4.17% of the anion sites, stress-free", "series": ["AlN with 2 X on cation sites and 2 C on anion sites, in a cell of 48 formula units, stress-free: the element X changes", "AlN with n Ti on cation sites and n C on anion sites, in a cell of 48 formula units, stress-free: the number n changes", "Wurtzites with 2 Ti on cation sites and 2 C on anion sites, in a cell of 48 formula units, stress-free: the host changes"], "method": "Plane-wave PAW DFT in our DFT code, with static nuclei, in a neutral periodic cell of 48 formula units, Al46Ti2C2N46. Structures were searched with the learned potential PET-MAD, which also proposed the steps, and relaxed on r²SCAN+rVV10's forces at the k-point (¼, ¼, ¼). Values in r²SCAN, PBEsol and LDA are each relaxed again in that functional, on its own lattice, and HSE06's are single points on the r²SCAN+rVV10 structures. Energies, gaps and charges are taken on four k-points that include Γ, after a search for lower electronic states, which also tries spin in the main method, and in the others if the gap is narrow. A gap is between the last filled and the first empty level there, a defect's included. The smooth cutoff is centred at 570 eV, or 510 eV in HSE06. The cell's size and c/a are free, and it keeps its hexagonal shape. The cations are in one fixed quasi-random arrangement. Coordinations are Hoppe's effective ones, with their weighted bond lengths. The dopants' and vacancies' sites aren't searched again in the reversed state, so it can differ in energy. Uniform reversal is a climbing elastic band on which the columns of atoms along c are held in step. The atoms are otherwise free. A barrier is its top over the starting state. That top wasn't tested for a second unstable direction, so a lower way may lie beside it. The polarisation is half the charge that a reversal moves along c, by Berry phases. Those phases, and the images' and the reversed state's energies, are at (¼, ¼, ¼). The steepest slope is the field along c at which the band's own path would run downhill throughout. Nothing is relaxed in a field, so it only estimates the intrinsic coercive field. Real films switch by nuclei and moving walls, at lower fields. The free path holds no atoms, and its barrier depends on the cell's size. It was searched with PET-MAD, on which its way between the saddles rests. The other methods have only the saddle that is highest in the main one.", "known_errors": ["The checks against measurements give mean differences, for r²SCAN+rVV10 unless another method is named. Our marks were set beforehand. A value's is in brackets, and changes between compositions or stresses have to be within 50% of their size, with 80% going the right way.", "The polarisation, against the remanent one of AlScN, AlBN, AlYN, AlGdN, GaScN and ZnMgO films: 7% off on 15 values (mark 10%); the changes are 37% off; 6 of 6 go the right way. This met our marks.", "The steepest slope of a uniform reversal's energy against its polarisation, in stress-free cells, against alloy films' coercive fields: 4.0 times as large on 9 values (mark 50%). This missed our marks. In clamped AlScN it's 6 times. Films switch by nuclei and moving walls.", "That slope's relative changes, against those of coercive fields: the changes are 39% off; 12 of 14 go the right way. This met our marks.", "Barriers have no measured values. Other dopants weren't checked, nor the effects of vacancies.", "VASP's r²SCAN+rVV10 differs by 1% on 6 barriers (of 228 meV per formula unit on average).", "In undoped crystals, on 24 barriers (of 409 meV per formula unit on average), the differences from the RPA are 3% for r²SCAN+rVV10, 4% for r²SCAN, 8% for PBEsol, 4% for LDA and 2% for HSE06.", "The free path is searched twice, the second time harder, and the lower sound one is kept. ", "Our DFT code warns that the Berry phases' mesh is coarse, but 2×2×4 k-points changed 7 polarisations by 0.2% at most.", "Another quasi-random arrangement of the dopants changed 12 uniform barriers by 4% on average, and 19 meV per formula unit at most."], "starting_state": {"r²SCAN+rVV10": {"a_A": 3.122, "c_A": 4.972, "c_over_a": 1.592, "mean_u": 0.3828, "least_and_most_buckling_of_a_column_A": [0.56, 0.59], "volume_per_cation_site_A3": 20.99, "by_element": {"Al": {"coordination": 4.0, "bond_A": 1.895, "bader_charge_e": 2.5}, "Ti": {"coordination": 4.0, "bond_A": 1.939, "bader_charge_e": 1.95}, "N": {"coordination": 4.0, "bond_A": 1.895, "bader_charge_e": -2.47}, "C": {"coordination": 4.0, "bond_A": 1.927, "bader_charge_e": -2.59}}}, "gap_eV": {"r²SCAN+rVV10": 3.82, "HSE06": 4.83}}, "uniform_reversal": {"by the layered hexagonal structure": {"motion": "Each buckled layer flattens, and buckles the other way.", "barrier_meV_per_formula_unit": {"r²SCAN+rVV10": 203.5, "r²SCAN": 212.2, "PBEsol": 171.2, "LDA": 170.1, "HSE06": 201.1}, "polarisation_uC_per_cm2": {"r²SCAN+rVV10": 133.0, "r²SCAN": 132.9, "PBEsol": 131.8, "LDA": 133.8}, "steepest_slope_as_a_field_there_and_back_MV_per_cm": {"r²SCAN+rVV10": [28.1, 25.9], "r²SCAN": [28.9, 26.8], "PBEsol": [24.0, 22.1], "LDA": [24.5, 22.4]}, "reversed_state's_energy_meV_per_formula_unit": {"r²SCAN+rVV10": 15.6, "r²SCAN": 15.9, "PBEsol": 14.3, "LDA": 14.8}, "r²SCAN+rVV10": {"anions'_mean_travel_against_the_cations_A": 1.152, "effective_charge_of_an_anion_over_that_travel_e": -3.03, "images": {"charge_switched_uC_per_cm2": [0.0, 8.3, 20.4, 38.5, 64.0, 97.3, 132.7, 169.8, 201.9, 226.9, 244.6, 256.6, 266.0], "energy_meV_per_formula_unit": [0.0, 16.2, 59.7, 120.9, 176.2, 196.9, 193.1, 203.5, 181.5, 126.7, 69.9, 30.9, 15.6], "largest_force_left_eV_per_A": 0.07}}, "top": {"r²SCAN+rVV10": {"a_A": 3.274, "c_A": 4.277, "c_over_a": 1.307, "mean_u": 0.5293, "least_and_most_buckling_of_a_column_A": [-0.13, -0.07], "volume_per_cation_site_A3": 19.85, "by_element": {"Al": {"coordination": 4.3, "bond_A": 1.929, "bader_charge_e": 2.52}, "Ti": {"coordination": 4.8, "bond_A": 2.0, "bader_charge_e": 2.04}, "N": {"coordination": 4.3, "bond_A": 1.93, "bader_charge_e": -2.48}, "C": {"coordination": 4.9, "bond_A": 1.965, "bader_charge_e": -2.88}}}, "gap_eV": {"r²SCAN+rVV10": 2.38, "HSE06": 3.34}}}}, "lowest_free_path_found": {"search": "PET-MAD relaxed 10 paths, towards 1 reversed state. The one that was kept, by its r²SCAN+rVV10 top, began as the route by the layered hexagonal structure, taken by single columns. It has 21 high summits in PET-MAD, of which r²SCAN+rVV10 refined 1.", "barrier_meV_per_formula_unit": {"r²SCAN+rVV10": 90.7, "r²SCAN": 87.2, "PBEsol": 88.1, "LDA": 91.5, "HSE06": 87.7}, "r²SCAN+rVV10": {"barrier_eV_per_cell": 4.35, "barrier_over_the_lowest_uniform_one": 0.45, "columns_at_the_top": {"under a fifth of the way": 18, "on their way": 1, "over four fifths of the way": 5}}, "top": {"r²SCAN+rVV10": {"a_A": 3.134, "c_A": 5.028, "c_over_a": 1.605, "mean_u": 0.4361, "least_and_most_buckling_of_a_column_A": [-0.61, 0.62], "volume_per_cation_site_A3": 21.38, "by_element": {"Al": {"coordination": 3.9, "bond_A": 1.89, "bader_charge_e": 2.5}, "Ti": {"coordination": 4.0, "bond_A": 1.94, "bader_charge_e": 1.95}, "N": {"coordination": 3.9, "bond_A": 1.89, "bader_charge_e": -2.47}, "C": {"coordination": 4.0, "bond_A": 1.927, "bader_charge_e": -2.61}}}, "gap_eV": {"r²SCAN+rVV10": 3.72, "HSE06": 4.68}}}, "changes": {"from": "AlN, stress-free", "the barrier to uniform reversal by the layered hexagonal structure, in meV per formula unit": {"r²SCAN+rVV10": -22.7, "r²SCAN": -22.6, "PBEsol": -23.3, "LDA": -24.0, "HSE06": -22.5, "methods_agree_on_the_sign": "yes"}, "the barrier on the lowest free path found, in meV per formula unit": {"r²SCAN+rVV10": -4.3, "r²SCAN": -4.2, "PBEsol": -4.4, "LDA": -4.5, "HSE06": -4.3, "methods_agree_on_the_sign": "yes"}, "the polarisation that reverses by the layered hexagonal structure, in μC/cm²": {"r²SCAN+rVV10": -2.0, "r²SCAN": -1.8, "PBEsol": -2.0, "LDA": -2.2, "methods_agree_on_the_sign": "yes"}}, "r²SCAN+rVV10_structure_at_the_top_by_the_layered_hexagonal_structure": {"cell_A": [[9.821, 0.0, 0.0], [0.0, 11.341, 0.0], [0.0, 0.0, 8.555]], "fractional_positions": {"Al": "0.0004 0.0002 0.9633; 0.1667 0.2517 0.9631; 0.0009 0.1671 0.2112; 0.1666 0.4179 0.2137; 0.9984 0.0015 0.4620; 0.1644 0.2534 0.4624; 0.0013 0.1664 0.7146; 0.1662 0.4185 0.7120; 0.9997 0.4996 0.9624; 0.1660 0.7498 0.9631; 0.0022 0.6656 0.2113; 0.1669 0.9168 0.2123; 0.9982 0.5002 0.4636; 0.1653 0.7475 0.4623; 0.9991 0.6660 0.7142; 0.1625 0.9144 0.7148; 0.3327 0.0006 0.9544; 0.4999 0.2501 0.9632; 0.3324 0.1671 0.2124; 0.4977 0.4147 0.2117; 0.5019 0.2513 0.4624; 0.3329 0.1716 0.7147; 0.5005 0.4174 0.7138; 0.3332 0.5001 0.9614; 0.5010 0.7497 0.9633; 0.3307 0.6660 0.2106; 0.4982 0.9197 0.2117; 0.3341 0.5009 0.4645; 0.4973 0.7492 0.4635; 0.3332 0.6678 0.7150; 0.5034 0.9148 0.7152; 0.6668 0.9998 0.9629; 0.8334 0.2489 0.9614; 0.6668 0.1664 0.2122; 0.8356 0.4131 0.2117; 0.6693 0.9997 0.4627; 0.8338 0.2481 0.4645; 0.6659 0.1660 0.7138; 0.8332 0.4152 0.7140; 0.6671 0.4996 0.9636; 0.8331 0.7500 0.9633; 0.8347 0.9196 0.2113; 0.6676 0.4951 0.4635; 0.8375 0.7521 0.4637; 0.6679 0.6656 0.7044; 0.8338 0.9164 0.7142", "Ti": "0.3323 0.0010 0.4811; 0.6672 0.6661 0.2299", "N": "0.0007 0.0017 0.2277; 0.1657 0.2516 0.2283; 0.0011 0.1668 0.4796; 0.1660 0.4190 0.4776; 0.9987 0.9998 0.7288; 0.1661 0.2531 0.7282; 0.0009 0.1670 0.9767; 0.1667 0.4180 0.9788; 0.9991 0.4997 0.2286; 0.1666 0.7494 0.2276; 0.0005 0.6661 0.4782; 0.1603 0.9133 0.4747; 0.9989 0.4998 0.7278; 0.1648 0.7487 0.7289; 0.0000 0.6656 0.9784; 0.1657 0.9159 0.9811; 0.3320 0.0013 0.2314; 0.5004 0.2491 0.2281; 0.3326 0.1739 0.4752; 0.5000 0.4160 0.4780; 0.5007 0.2516 0.7285; 0.3327 0.1684 0.9807; 0.4990 0.4166 0.9784; 0.3336 0.5004 0.2292; 0.4940 0.7525 0.2249; 0.3317 0.6675 0.4794; 0.5044 0.9148 0.4747; 0.3336 0.5006 0.7271; 0.5011 0.7491 0.7314; 0.3329 0.6664 0.9771; 0.5007 0.9170 0.9811; 0.6671 0.0003 0.2287; 0.8340 0.2477 0.2284; 0.6665 0.1660 0.4789; 0.8340 0.4136 0.4783; 0.6682 0.9992 0.7278; 0.8334 0.2486 0.7280; 0.6665 0.1664 0.9774; 0.8343 0.4151 0.9782; 0.6672 0.4927 0.2241; 0.8397 0.7535 0.2245; 0.8350 0.9177 0.4777; 0.6675 0.4985 0.7319; 0.8342 0.7505 0.7315; 0.6672 0.6661 0.9825; 0.8335 0.9175 0.9788", "C": "0.3327 0.0007 0.7214; 0.6681 0.6653 0.4708"}}, "run_times": ["one route's r²SCAN+rVV10 relaxations and elastic bands in our DFT code, with starts and steps from PET-MAD (96 atoms): 420 s on 8 vCPUs (AMD EPYC).", "a search for paths with PET-MAD, and its r²SCAN+rVV10 saddles in our DFT code, 2 runs (96 atoms): 2,212 to 4,021 s each on 16 vCPUs (AMD EPYC).", "r²SCAN+rVV10 single points in our DFT code, with a search for lower electronic states and Bader charges (96 atoms): 459 s on 8 vCPUs (AMD EPYC).", "the phases, bands and saddle relaxed again in r²SCAN, in our DFT code, with steps from PET-MAD (96 atoms): 466 s on 8 vCPUs (Intel Xeon).", "r²SCAN single points in our DFT code, with a search for lower electronic states (96 atoms): 358 s on 8 vCPUs (Intel Xeon).", "the phases, bands and saddle relaxed again in PBEsol, in our DFT code, with steps from PET-MAD (96 atoms): 284 s on 8 vCPUs (AMD EPYC).", "PBEsol single points in our DFT code, with a search for lower electronic states (96 atoms): 120 s on 8 vCPUs (Intel Xeon).", "the phases, bands and saddle relaxed again in LDA, in our DFT code, with steps from PET-MAD (96 atoms): 225 s on 8 vCPUs (AMD EPYC).", "LDA single points in our DFT code, with a search for lower electronic states (96 atoms): 275 s on 8 vCPUs (Intel Xeon).", "HSE06 single points in our DFT code, with a search for lower electronic states (96 atoms): 34 s on one H100.", "r²SCAN+rVV10 single points in our DFT code, with a search for lower electronic states and Berry phases (96 atoms): 1,010 s on 8 vCPUs (Intel Xeon).", "r²SCAN single points in our DFT code, with a search for lower electronic states and Berry phases (96 atoms): 477 s on 8 vCPUs (Intel Xeon).", "PBEsol single points in our DFT code, with a search for lower electronic states and Berry phases (96 atoms): 101 s on 8 vCPUs (AMD EPYC).", "LDA single points in our DFT code, with a search for lower electronic states and Berry phases (96 atoms): 63 s on 8 vCPUs (AMD EPYC)."]}